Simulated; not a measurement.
{"series": "Core levels after adsorption of the methylsilanes on bare Cu(111)", "what_changes": "the number of methyl groups", "about": "These values are gathered from the members' own records, and the series may have further members that aren't given here. A pair of members is compared in the methods that have both. The methods disagree on it if two put it in opposite orders, each by more than any stated margin, and it's otherwise too close to tell if one is within that margin. Signs are counted likewise. A percentage is null where the mean size is within the margin. Agreement between methods doesn't show that they're right.", "quantities": [{"quantity": "Si 2p3/2 binding energy from the Fermi level, in eV", "methods_and_checks": ["Plane-wave PAW DFT in VASP 6.6.1, as the difference of total energies with and without a core hole, corrected on a surface for the hole's periodic images. Each functional takes the same structure, which r²SCAN+rVV10 in our DFT code relaxed, mostly from a learned potential's proposal. Each element's binding energies are tied to one measured line, so the functionals' agreement on their size shows little, and it's their changes between members that test them. The runs have a frozen core, and on our test molecules r²SCAN's 2p shifts of Al, Si, P and S were on average 6 to 7% larger than all-electron PySCF's, by up to 0.6 eV, and some metals' were off by as large a share or more. A small shift whose initial- and final-state parts nearly cancel can be off by a larger one. A member with unlike atoms of an element gives the sort that its note names. Unless the quantity names an element, that atom can be of another element from one member to the next, as the one that binds comes first. Outside metals each face has its own zero, its vacuum level, so a change of binding energy between faces includes that of their potentials, and spectra wouldn't show it as it stands. Members can differ in their site and coverage, and their own records have the known errors."], "members": [{"member": "SiH4", "note": "2p3/2 of Si in SiH4, bonded to 4 H, and to 2 Cu of the surface; its sort is unchecked against measurements", "r²SCAN": 100.1, "RPBE": 100.13, "PBEsol": 100.12}, {"member": "SiH3Me", "note": "2p3/2 of Si in SiH3Me, bonded to 3 H and C, and to 2 Cu of the surface; its sort is unchecked against measurements", "r²SCAN": 100.17, "RPBE": 100.19, "PBEsol": 100.19}, {"member": "SiH2Me2", "note": "2p3/2 of Si in SiH2Me2, bonded to 2 H and 2 C, and to 2 Cu of the surface; its sort is unchecked against measurements", "r²SCAN": 100.24, "RPBE": 100.26, "PBEsol": 100.26}, {"member": "SiHMe3", "note": "2p3/2 of Si in SiHMe3, bonded to H and 3 C; its sort is unchecked against measurements", "r²SCAN": 100.27, "RPBE": 100.28, "PBEsol": 100.19}], "agreement": {"margin": 0.1, "all methods": {"on_each_member's_sign": {"agree": 4, "disagree": 0}, "on_each_pair's_order": {"agree": 1, "disagree": 0, "too_close_to_tell": 5}}, "RPBE against r²SCAN": {"on_each_member's_sign": {"agree": 4, "disagree": 0}, "on_each_pair's_order": {"agree": 2, "disagree": 0, "too_close_to_tell": 4}, "mean_difference": 0.02, "mean_absolute_difference_as_percent_of_the_mean_size": 0.0, "mean_absolute_difference_in_changes_between_members_as_percent_of_their_mean_size": null}, "PBEsol against r²SCAN": {"on_each_member's_sign": {"agree": 4, "disagree": 0}, "on_each_pair's_order": {"agree": 1, "disagree": 0, "too_close_to_tell": 5}, "mean_difference": -0.005, "mean_absolute_difference_as_percent_of_the_mean_size": 0.0, "mean_absolute_difference_in_changes_between_members_as_percent_of_their_mean_size": null}}}, {"quantity": "shift of the named atom's line from the free molecule's, in eV", "methods_and_checks": ["Plane-wave PAW DFT in VASP 6.6.1, as the difference of total energies with and without a core hole, corrected on a surface for the hole's periodic images. Each functional takes the same structure, which r²SCAN+rVV10 in our DFT code relaxed, mostly from a learned potential's proposal. Each element's binding energies are tied to one measured line, so the functionals' agreement on their size shows little, and it's their changes between members that test them. The runs have a frozen core, and on our test molecules r²SCAN's 2p shifts of Al, Si, P and S were on average 6 to 7% larger than all-electron PySCF's, by up to 0.6 eV, and some metals' were off by as large a share or more. A small shift whose initial- and final-state parts nearly cancel can be off by a larger one. A member with unlike atoms of an element gives the sort that its note names. Unless the quantity names an element, that atom can be of another element from one member to the next, as the one that binds comes first. Outside metals each face has its own zero, its vacuum level, so a change of binding energy between faces includes that of their potentials, and spectra wouldn't show it as it stands. Members can differ in their site and coverage, and their own records have the known errors."], "members": [{"member": "SiH4", "note": "2p3/2 of Si in SiH4, bonded to 4 H, and to 2 Cu of the surface; counted from free SiH4's Si bonded to 4 H; its sort is unchecked against measurements", "r²SCAN": -2.14, "RPBE": -2.36, "PBEsol": -2.06}, {"member": "SiH3Me", "note": "2p3/2 of Si in SiH3Me, bonded to 3 H and C, and to 2 Cu of the surface; counted from free SiH3Me's Si bonded to 3 H and C; its sort is unchecked against measurements", "r²SCAN": -1.63, "RPBE": -1.83, "PBEsol": -1.55}, {"member": "SiH2Me2", "note": "2p3/2 of Si in SiH2Me2, bonded to 2 H and 2 C, and to 2 Cu of the surface; counted from free SiH2Me2's Si bonded to 2 H and 2 C; its sort is unchecked against measurements", "r²SCAN": -1.19, "RPBE": -1.38, "PBEsol": -1.11}, {"member": "SiHMe3", "note": "2p3/2 of Si in SiHMe3, bonded to H and 3 C; counted from free SiHMe3's Si bonded to H and 3 C; its sort is unchecked against measurements", "r²SCAN": -0.85, "RPBE": -1.03, "PBEsol": -0.88}], "agreement": {"margin": 0.1, "all methods": {"on_each_member's_sign": {"agree": 4, "disagree": 0}, "on_each_pair's_order": {"agree": 6, "disagree": 0}}, "RPBE against r²SCAN": {"on_each_member's_sign": {"agree": 4, "disagree": 0}, "on_each_pair's_order": {"agree": 6, "disagree": 0}, "mean_difference": -0.197, "mean_absolute_difference_as_percent_of_the_mean_size": 13.6, "mean_absolute_difference_in_changes_between_members_as_percent_of_their_mean_size": 3.0}, "PBEsol against r²SCAN": {"on_each_member's_sign": {"agree": 4, "disagree": 0}, "on_each_pair's_order": {"agree": 6, "disagree": 0}, "mean_difference": 0.0525, "mean_absolute_difference_as_percent_of_the_mean_size": 4.6, "mean_absolute_difference_in_changes_between_members_as_percent_of_their_mean_size": 7.7}}}, {"quantity": "shift from the substrate's own line, of a surface atom that the species has changed, in eV", "methods_and_checks": ["Plane-wave PAW DFT in VASP 6.6.1, as the difference of total energies with and without a core hole, corrected on a surface for the hole's periodic images. Each functional takes the same structure, which r²SCAN+rVV10 in our DFT code relaxed, mostly from a learned potential's proposal. Each element's binding energies are tied to one measured line, so the functionals' agreement on their size shows little, and it's their changes between members that test them. The runs have a frozen core, and on our test molecules r²SCAN's 2p shifts of Al, Si, P and S were on average 6 to 7% larger than all-electron PySCF's, by up to 0.6 eV, and some metals' were off by as large a share or more. A small shift whose initial- and final-state parts nearly cancel can be off by a larger one. A member with unlike atoms of an element gives the sort that its note names. Unless the quantity names an element, that atom can be of another element from one member to the next, as the one that binds comes first. Outside metals each face has its own zero, its vacuum level, so a change of binding energy between faces includes that of their potentials, and spectra wouldn't show it as it stands. Members can differ in their site and coverage, and their own records have the known errors."], "members": [{"member": "SiH4", "note": "2p3/2 of surface Cu bonded to H and 9 Cu, and to Si of the species; its sort is unchecked against measurements", "r²SCAN": 0.53, "RPBE": 0.52, "PBEsol": 0.54}, {"member": "SiH3Me", "note": "2p3/2 of surface Cu bonded to H and 9 Cu, and to Si of the species; its sort is unchecked against measurements", "r²SCAN": 0.54, "RPBE": 0.54, "PBEsol": 0.55}, {"member": "SiH2Me2", "note": "2p3/2 of surface Cu bonded to H and 9 Cu, and to Si of the species; its sort is unchecked against measurements", "r²SCAN": 0.53, "RPBE": 0.52, "PBEsol": 0.53}, {"member": "SiHMe3", "note": "2p3/2 of surface Cu bonded to H and 9 Cu; its sort is unchecked against measurements", "r²SCAN": 0.0, "RPBE": 0.0, "PBEsol": 0.01}], "agreement": {"margin": 0.1, "all methods": {"on_each_member's_sign": {"agree": 3, "disagree": 0, "too_close_to_tell": 1}, "on_each_pair's_order": {"agree": 3, "disagree": 0, "too_close_to_tell": 3}}, "RPBE against r²SCAN": {"on_each_member's_sign": {"agree": 3, "disagree": 0, "too_close_to_tell": 1}, "on_each_pair's_order": {"agree": 3, "disagree": 0, "too_close_to_tell": 3}, "mean_difference": -0.005, "mean_absolute_difference_as_percent_of_the_mean_size": 1.3, "mean_absolute_difference_in_changes_between_members_as_percent_of_their_mean_size": 2.5}, "PBEsol against r²SCAN": {"on_each_member's_sign": {"agree": 3, "disagree": 0, "too_close_to_tell": 1}, "on_each_pair's_order": {"agree": 3, "disagree": 0, "too_close_to_tell": 3}, "mean_difference": 0.0075, "mean_absolute_difference_as_percent_of_the_mean_size": 1.9, "mean_absolute_difference_in_changes_between_members_as_percent_of_their_mean_size": 1.9}}}, {"quantity": "C 1s binding energy from the Fermi level, in eV", "methods_and_checks": ["Plane-wave PAW DFT in VASP 6.6.1, as the difference of total energies with and without a core hole, corrected on a surface for the hole's periodic images. Each functional takes the same structure, which r²SCAN+rVV10 in our DFT code relaxed, mostly from a learned potential's proposal. Each element's binding energies are tied to one measured line, so the functionals' agreement on their size shows little, and it's their changes between members that test them. The runs have a frozen core, and on our test molecules r²SCAN's 2p shifts of Al, Si, P and S were on average 6 to 7% larger than all-electron PySCF's, by up to 0.6 eV, and some metals' were off by as large a share or more. A small shift whose initial- and final-state parts nearly cancel can be off by a larger one. A member with unlike atoms of an element gives the sort that its note names. Unless the quantity names an element, that atom can be of another element from one member to the next, as the one that binds comes first. Outside metals each face has its own zero, its vacuum level, so a change of binding energy between faces includes that of their potentials, and spectra wouldn't show it as it stands. Members can differ in their site and coverage, and their own records have the known errors."], "members": [{"member": "SiH3Me", "note": "1s of C in SiH3Me, bonded to 3 H and Si; its sort is unchecked against measurements", "r²SCAN": 284.01, "RPBE": 284.06, "PBEsol": 284.01}, {"member": "SiH2Me2", "note": "1s of C in SiH2Me2, bonded to 3 H and Si; its sort is unchecked against measurements", "r²SCAN": 284.04, "RPBE": 284.09, "PBEsol": 284.04}, {"member": "SiHMe3", "note": "1s of C in SiHMe3, bonded to 3 H and Si; its own record has a doubt; its sort is unchecked against measurements. With a hole in every cell the work function is under 2 eV, so the species probably draws too many electrons.", "r²SCAN": 284.6, "RPBE": 284.7, "PBEsol": 284.55}], "agreement": {"margin": 0.1, "all methods": {"on_each_member's_sign": {"agree": 3, "disagree": 0}, "on_each_pair's_order": {"agree": 2, "disagree": 0, "too_close_to_tell": 1}}, "RPBE against r²SCAN": {"on_each_member's_sign": {"agree": 3, "disagree": 0}, "on_each_pair's_order": {"agree": 2, "disagree": 0, "too_close_to_tell": 1}, "mean_difference": 0.0667, "mean_absolute_difference_as_percent_of_the_mean_size": 0.0, "mean_absolute_difference_in_changes_between_members_as_percent_of_their_mean_size": 8.5}, "PBEsol against r²SCAN": {"on_each_member's_sign": {"agree": 3, "disagree": 0}, "on_each_pair's_order": {"agree": 2, "disagree": 0, "too_close_to_tell": 1}, "mean_difference": -0.0167, "mean_absolute_difference_as_percent_of_the_mean_size": 0.0, "mean_absolute_difference_in_changes_between_members_as_percent_of_their_mean_size": 8.5}}}]}